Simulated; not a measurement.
{"formula": "C2H4O2N2", "space_group": "P2_1/c", "property": "electric field gradients and quadrupole couplings", "method": {"name": "r²SCAN+rVV10", "program": "dft", "known_error": "In our tests on 74 crystals, 83 quadrupole couplings of various elements lay typically 10% from the measured ones, and within 25% four times in five, though small ones can be far off."}, "notes": ["The gradients are for atoms at rest. Vzz is the tensor's principal value of largest size. A coupling is the size of eQVzz/h, for the isotope's tabulated quadrupole moment Q (Stone, IAEA, INDC(NDS)-0833, 2021). A site's number counts its element's sites in the structure's order.", "Our tests had no ²H, and no ¹⁴N in a molecule. Where water or a CH₃, NH₃ or NH₄ group turns, a measured coupling is an average, and can be far smaller.", "The remaining notes are on the crystal's structure and ground state.", "In a crystal of molecules, the gap in r²SCAN+rVV10 was typically 35 to 45% narrower than by G₀W₀ in our tests."], "caution": "Some of these results are doubtful; see the notes after them.", "values": {"sites": {"C": {"Vzz_1e21_V_per_m2": 3.38, "asymmetry": 0.77}, "H1": {"Vzz_1e21_V_per_m2": 2.54, "asymmetry": 0.09, "isotope": "2H", "quadrupole_coupling_size_MHz": 0.176, "highest_NQR_line_MHz": 0.136}, "H2": {"Vzz_1e21_V_per_m2": 2.45, "asymmetry": 0.23, "isotope": "2H", "quadrupole_coupling_size_MHz": 0.169, "highest_NQR_line_MHz": 0.137}, "O": {"Vzz_1e21_V_per_m2": -13.3, "asymmetry": 0.49, "isotope": "17O", "quadrupole_coupling_size_MHz": 8.21, "highest_NQR_line_MHz": 2.36}, "N": {"Vzz_1e21_V_per_m2": 8.71, "asymmetry": 0.88, "Vzz_axis": "towards a neighbouring N", "isotope": "14N", "quadrupole_coupling_size_MHz": 4.3, "highest_NQR_line_MHz": 4.17}}}, "structure": {"cell": {"a": 3.384, "b": 6.15, "c": 8.778, "beta": 110.59}, "sites": [["C", "4e", 0.1071, 0.2217, 0.1381], ["H", "4e", 0.0212, 0.6131, 0.8718], ["H", "4e", 0.2927, 0.6698, 0.5996], ["O", "4e", 0.3834, 0.1506, 0.2623], ["N", "4e", 0.0645, 0.6052, 0.4967]], "relaxed_in": "r²SCAN+rVV10", "starting_structure": "a measured one from the Crystallography Open Database"}, "ground_state": {"method": "r²SCAN+rVV10", "program": "dft", "energy_above_hull_meV_per_atom": 232, "magnetic_order": "none"}, "notes_on_the_results": {"notes": ["By Löwdin's projections, N's p orbital along the axis of Vzz holds 1.05 electrons, and the two across it 1.45 each on average. These counts move charge from anions to cations, so they compare only between sites with like neighbours, and to about 0.03 electron. In our tests such counts followed large changes of a gradient, but not always those of about 10%.", "Where the asymmetry is near 1, Vzz's sign and axis say little.", "The remaining notes are on the crystal's structure and ground state.", "Learned potentials relaxed some other structures of this formula and put them higher, and DFT didn't calculate them, so one may still be lower."]}, "run_times": {"this_property": ["r²SCAN+rVV10 single point with electric field gradients (20 atoms, 216 k-points): 7 s on 16 vCPUs (AMD EPYC).", "r²SCAN+rVV10 single point (20 atoms, 216 k-points): 8 s on 16 vCPUs (AMD EPYC).", "Together these used 4.0 vCPU-minutes."]}}